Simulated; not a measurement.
{"material": "amorphous SiO₂/largely crystalline HfO₂ with an oxide layer of 75% Al and 25% P", "family": "dipole layers between amorphous silica and largely crystalline hafnia", "design": {"dopant": "Al", "codopant": "P", "share": 25}, "added_cations_1e14_per_cm2": {"Al": 5.44, "P": 1.81}, "method": "Learned potentials made this structure. NEP89 quenched the two films, and PET-MAD relaxed them, and then, with every mass set to 25 u, melted the middle of the stack at 5000 K, held it at 3200 K for 4.5 ps, cooled it to 1400 K in 9 ps and then to 100 K, and relaxed it. r²SCAN at 500 eV (PAW, Γ point, dipole correction) then relaxed it for up to 12 steps, towards 0.12 eV/Å. Atoms tagged 0 stayed where the potentials put them, and those tagged 2 moved as one body. The undoped stacks' and crystalline oxides' values were calculated beforehand in the DFT code, with the same PAW files. A threshold shift is the vacuum step of a blank, which is the same stack with a layer of HfO₂, less this stack's. In trials with P alone, no chain of bonds joined the silica to the hafnia in 3 of 16 cells. The shift of such a cell is that of two separate faces with the oxide between them, and not of a bonded gate stack.", "check_against_measurements": "This method missed its check: for six elements, differences between mean shifts were 0.32 V off, where 0.25 was allowed and predicting no change gives 0.44. That supports a large change's direction, and not its size. The other quantities are unchecked. Measured with Al alone, in other stacks: +40 mV for each 10¹⁴/cm² (Suarez-Segovia et al., IEEE Electron Device Letters), and +0.12 V for 0.56 nm of its oxide (Zheng et al., IEEE Transactions on Electron Devices, 2022). No measured shift was compared for P.", "limits": "There is no silicon channel, gate metal or fixed charge, and the layer was put at the interface by hand. The potentials have no explicit long-range electrostatics. PET-MAD's energies favour large dipoles more than r²SCAN's do, so it probably exaggerates differences between layers. The slab's free faces can set its gap. The melt's height is fixed by an assumed volume for each oxide, which the added thickness mostly repeats.", "note": "This is one small glass. Its step scatters from glass to glass by 0.6 to 1.2 V, depending on the layer, so only the mean of many is a prediction. A state's shares are as the DFT code divides it among the atoms, and another division would give other shares.", "zero_of_the_shifts": "The blank only adds HfO₂ to HfO₂, which should shift nothing, yet its vacuum step lies 0.26 ± 0.05 V from that of the stack with no layer, for an unknown cause. So the zero of these shifts is unsure by about that much, and those from the blank were mostly more negative than the measured ones.", "threshold_shift_of_all_cells_V": {"mean": 0.041, "standard_error": 0.094, "cells": 127, "mean_from_the_stack_with_no_layer": 0.302}, "r2SCAN": {"vacuum_step_hafnia_less_silica_eV": -0.844, "slab_gap_eV": 3.744, "highest_filled_state_shares": {"O": 0.95, "Si": 0.0, "Hf": 0.04, "Al": 0.0, "P": 0.0}, "lowest_empty_state_shares": {"O": 0.42, "Si": 0.0, "Hf": 0.57, "Al": 0.0, "P": 0.0}, "threshold_shift_V": -0.681, "largest_force_left_eV_per_angstrom": 0.1, "dopants": {"Al": {"effective_coordination_number": 3.94, "oxygen_bond_angstrom": 1.793, "share_of_its_oxygens_on_Si": 0.24, "share_of_its_oxygens_on_Hf": 0.53}, "P": {"effective_coordination_number": 3.99, "oxygen_bond_angstrom": 1.54, "share_of_its_oxygens_on_Si": 0.0, "share_of_its_oxygens_on_Hf": 0.62}}, "Si_O_Si_bridges": 46, "oxygens_on_one_Si": 4, "O_O_bonds": 0}, "structure_from_the_learned_potentials": {"cell_angstrom": [10.5, 10.5, 29.0], "elements": "O Si Si O O O Si O O O O Si O Si Si O Si Si O O O Si Si O O O O O O O O O Si O O O Si Si O O O Si O O O O Si O Si O Si O O O O Si O O Si Si O O Si Si O O Si O Si O O O Hf O O Hf O O Hf O O O Hf Hf Hf O O Hf O O Hf O O Hf O O O Hf O O O O O O Hf Hf O O O O O O O O O O O Hf Hf O O O O O O Hf Hf O O Hf O O Hf Hf Hf O O O O Hf O Hf Hf Hf O O Al Al P Al O O O Al O O O O O P Al O O O O Al", "tags": "1101111001111010111110111011011110010100000000110000011001111100100100001221221122211221221112221111111221112112122212211121221222112222211112211111111111111111111111", "positions_angstrom": [[1.598, 2.555, 9.551], [1.895, 8.19, 9.443], [0.545, 3.571, 8.878], [3.65, 5.314, 14.548], [10.325, 4.381, 10.09], [8.413, 2.736, 11.908], [4.747, 2.756, 11.666], [4.433, 6.752, 5.291], [5.133, 9.379, 5.787], [8.418, 9.632, 10.574], [4.862, 5.493, 9.533], [9.6, 5.631, 10.834], [9.334, 0.494, 12.689], [8.955, 9.348, 6.928], [5.571, 9.301, 13.42], [5.259, 4.156, 5.347], [0.432, 7.872, 12.057], [8.535, 9.656, 12.193], [1.642, 8.217, 13.043], [5.138, 2.209, 10.141], [8.34, 5.25, 11.806], [8.358, 6.497, 8.182], [3.793, 10.045, 11.074], [5.948, 3.803, 12.075], [4.65, 1.678, 12.856], [4.256, 7.725, 7.729], [9.004, 6.594, 9.665], [0.197, 6.288, 11.813], [6.817, 6.023, 8.105], [7.621, 3.614, 20.172], [9.494, 8.43, 12.644], [7.04, 9.65, 12.829], [5.793, 0.882, 9.41], [9.848, 2.943, 7.904], [9.446, 10.3, 8.142], [4.172, 9.535, 12.586], [4.066, 5.213, 5.725], [2.044, 2.25, 11.077], [5.896, 3.523, 7.758], [5.955, 1.586, 5.832], [10.474, 4.151, 5.615], [6.244, 3.152, 6.212], [1.408, 8.662, 7.965], [2.59, 8.597, 5.724], [10.284, 9.016, 6.002], [8.441, 7.936, 7.502], [7.442, 3.952, 11.447], [9.817, 1.299, 10.228], [6.064, 0.06, 6.446], [7.864, 3.404, 6.025], [1.165, 8.214, 6.432], [2.559, 4.74, 5.278], [1.379, 4.453, 7.781], [7.384, 1.117, 9.303], [2.708, 0.758, 11.162], [1.242, 4.994, 6.229], [0.971, 6.608, 6.261], [2.477, 6.66, 9.295], [9.714, 1.782, 11.772], [8.771, 0.313, 9.506], [5.277, 10.273, 10.465], [7.202, 4.095, 9.849], [9.262, 3.897, 6.69], [3.867, 6.323, 8.518], [3.148, 8.985, 10.071], [5.434, 0.229, 7.946], [4.122, 8.143, 6.13], [0.712, 8.41, 10.532], [6.134, 4.733, 8.819], [9.126, 5.378, 7.331], [7.634, 10.082, 6.289], [3.843, 5.244, 7.324], [2.24, 2.454, 19.442], [5.609, 7.596, 21.906], [5.608, 10.32, 21.712], [9.487, 3.501, 19.826], [9.108, 7.596, 21.904], [7.36, 5.11, 23.667], [9.443, 8.147, 16.354], [3.874, 1.202, 20.085], [9.111, 10.319, 21.713], [0.358, 2.669, 23.717], [9.108, 3.817, 23.294], [9.088, 7.115, 19.538], [7.557, 5.334, 16.921], [3.858, 5.11, 23.667], [9.107, 2.345, 21.904], [1.051, 0.248, 16.661], [3.858, 7.918, 23.719], [7.358, 2.668, 23.722], [9.172, 0.015, 19.455], [10.288, 8.889, 19.846], [3.699, 3.976, 19.522], [9.11, 9.066, 23.296], [0.359, 7.918, 23.718], [0.359, 10.361, 23.669], [7.445, 8.995, 16.136], [0.492, 5.349, 17.329], [3.514, 8.034, 15.487], [5.343, 10.463, 14.682], [7.379, 6.636, 20.203], [6.048, 4.948, 18.37], [2.377, 9.209, 17.89], [0.358, 5.111, 23.667], [2.109, 3.816, 23.293], [4.087, 5.729, 18.442], [3.492, 6.924, 19.968], [9.864, 9.996, 17.54], [7.358, 10.359, 23.669], [5.008, 7.548, 17.736], [8.452, 3.559, 16.314], [9.11, 5.07, 21.709], [0.864, 3.861, 18.772], [2.109, 10.319, 21.712], [5.609, 5.07, 21.711], [5.609, 2.345, 21.906], [7.327, 9.426, 18.964], [5.609, 3.817, 23.294], [7.358, 6.481, 22.193], [5.8, 2.039, 18.534], [9.181, 5.1, 18.518], [2.212, 6.322, 17.869], [2.109, 2.345, 21.904], [7.459, 1.001, 20.19], [3.859, 2.669, 23.72], [3.858, 1.23, 22.195], [5.753, 3.546, 19.798], [7.359, 7.918, 23.721], [2.108, 5.07, 21.71], [2.109, 9.066, 23.295], [0.406, 6.384, 20.128], [5.301, 9.989, 17.375], [0.358, 6.48, 22.193], [5.61, 9.067, 23.296], [0.357, 1.23, 22.194], [2.108, 7.597, 21.902], [3.858, 10.36, 23.67], [0.214, 1.588, 20.066], [2.081, 1.486, 17.775], [1.694, 7.773, 19.333], [2.539, 0.116, 14.962], [7.358, 1.231, 22.195], [3.858, 6.481, 22.193], [5.715, 0.35, 19.443], [10.124, 1.666, 16.033], [5.56, 7.776, 13.833], [6.619, 8.381, 17.698], [4.777, 6.668, 14.908], [8.804, 2.119, 16.683], [6.495, 10.46, 16.04], [1.594, 4.466, 15.801], [9.447, 6.134, 15.982], [0.727, 2.326, 12.071], [3.85, 1.216, 14.335], [0.057, 7.375, 17.848], [6.167, 5.962, 15.752], [8.965, 2.038, 18.236], [3.854, 4.434, 16.842], [0.621, 8.95, 15.505], [3.106, 4.24, 15.53], [3.883, 8.779, 17.082], [7.938, 7.208, 17.731], [3.208, 3.311, 11.512], [7.611, 1.257, 16.232], [3.367, 2.799, 15.021], [2.153, 8.853, 14.562]]}, "structure_after_r2SCAN": {"cell_angstrom": [10.5, 10.5, 29.0], "elements": "O Si Si O O O Si O O O O Si O Si Si O Si Si O O O Si Si O O O O O O O O O Si O O O Si Si O O O Si O O O O Si O Si O Si O O O O Si O O Si Si O O Si Si O O Si O Si O O O Hf O O Hf O O Hf O O O Hf Hf Hf O O Hf O O Hf O O Hf O O O Hf O O O O O O Hf Hf O O O O O O O O O O O Hf Hf O O O O O O Hf Hf O O Hf O O Hf Hf Hf O O O O Hf O Hf Hf Hf O O Al Al P Al O O O Al O O O O O P Al O O O O Al", "tags": "1101111001111010111110111011011110010100000000110000011001111100100100001221221122211221221112221111111221112112122212211121221222112222211112211111111111111111111111", "positions_angstrom": [[1.614, 2.575, 9.578], [1.915, 8.176, 9.423], [0.545, 3.571, 8.878], [3.87, 5.038, 14.329], [10.289, 4.348, 10.081], [8.436, 2.713, 11.892], [4.794, 2.668, 11.656], [4.433, 6.752, 5.291], [5.133, 9.379, 5.787], [8.514, 9.572, 10.548], [4.862, 5.494, 9.53], [9.579, 5.602, 10.824], [9.351, 0.461, 12.673], [8.955, 9.348, 6.928], [5.674, 9.095, 13.298], [5.259, 4.156, 5.347], [0.518, 7.79, 12.007], [8.634, 9.588, 12.162], [1.809, 8.046, 12.898], [5.142, 2.182, 10.102], [8.331, 5.227, 11.811], [8.358, 6.497, 8.182], [3.823, 9.997, 11.056], [5.964, 3.738, 12.08], [4.795, 1.49, 12.744], [4.256, 7.725, 7.729], [8.993, 6.584, 9.669], [0.21, 6.224, 11.781], [6.817, 6.023, 8.105], [7.867, 3.26, 19.987], [9.631, 8.406, 12.647], [7.136, 9.495, 12.748], [5.808, 0.853, 9.407], [9.848, 2.943, 7.904], [9.446, 10.3, 8.142], [4.239, 9.409, 12.535], [4.066, 5.213, 5.725], [2.065, 2.203, 11.094], [5.896, 3.523, 7.758], [5.955, 1.586, 5.832], [10.474, 4.151, 5.615], [6.244, 3.152, 6.212], [1.408, 8.662, 7.965], [2.59, 8.597, 5.724], [10.284, 9.016, 6.002], [8.441, 7.936, 7.502], [7.449, 3.922, 11.447], [9.841, 1.285, 10.226], [6.064, 0.06, 6.446], [7.864, 3.404, 6.025], [1.165, 8.214, 6.432], [2.559, 4.74, 5.278], [1.379, 4.453, 7.781], [7.4, 1.073, 9.333], [2.713, 0.694, 11.165], [1.242, 4.994, 6.229], [0.971, 6.608, 6.261], [2.47, 6.639, 9.281], [9.736, 1.759, 11.774], [8.799, 0.291, 9.516], [5.304, 10.232, 10.447], [7.194, 4.086, 9.852], [9.262, 3.897, 6.69], [3.867, 6.323, 8.518], [3.176, 8.954, 10.04], [5.434, 0.229, 7.946], [4.122, 8.143, 6.13], [0.723, 8.373, 10.496], [6.134, 4.733, 8.819], [9.126, 5.378, 7.331], [7.634, 10.082, 6.289], [3.843, 5.244, 7.324], [2.481, 2.121, 19.261], [5.857, 7.238, 21.709], [5.856, 9.961, 21.516], [9.725, 3.174, 19.624], [9.357, 7.238, 21.708], [7.609, 4.752, 23.47], [9.672, 7.834, 16.171], [4.115, 0.866, 19.891], [9.359, 9.961, 21.516], [0.606, 2.311, 23.52], [9.357, 3.459, 23.097], [9.314, 6.778, 19.344], [7.78, 5.031, 16.699], [4.106, 4.752, 23.471], [9.355, 1.987, 21.708], [1.265, -0.054, 16.491], [4.106, 7.56, 23.523], [7.606, 2.31, 23.526], [9.416, -0.324, 19.27], [10.548, 8.558, 19.656], [3.941, 3.651, 19.318], [9.358, 8.708, 23.099], [0.608, 7.56, 23.522], [0.608, 10.002, 23.473], [7.649, 8.695, 15.942], [0.714, 5.037, 17.149], [3.738, 7.75, 15.32], [5.488, 10.225, 14.582], [7.613, 6.279, 20.007], [6.292, 4.615, 18.153], [2.626, 8.869, 17.738], [0.606, 4.752, 23.471], [2.358, 3.458, 23.097], [4.315, 5.406, 18.257], [3.754, 6.62, 19.775], [10.085, 9.673, 17.358], [7.607, 10.001, 23.473], [5.254, 7.216, 17.528], [8.682, 3.249, 16.119], [9.359, 4.712, 21.513], [1.103, 3.519, 18.556], [2.358, 9.961, 21.516], [5.858, 4.712, 21.515], [5.858, 1.987, 21.71], [7.589, 9.081, 18.771], [5.858, 3.458, 23.098], [7.606, 6.123, 21.997], [6.054, 1.701, 18.363], [9.401, 4.77, 18.325], [2.433, 5.983, 17.712], [2.358, 1.986, 21.708], [7.713, 0.654, 19.996], [4.107, 2.311, 23.524], [4.107, 0.872, 21.999], [6.004, 3.233, 19.597], [7.608, 7.56, 23.525], [2.356, 4.712, 21.514], [2.357, 8.708, 23.098], [0.641, 6.034, 19.928], [5.54, 9.66, 17.225], [0.606, 6.122, 21.996], [5.858, 8.708, 23.099], [0.606, 0.872, 21.998], [2.357, 7.238, 21.706], [4.107, 10.002, 23.474], [0.458, 1.244, 19.87], [2.326, 1.155, 17.599], [1.92, 7.448, 19.154], [2.725, -0.152, 14.831], [7.606, 0.872, 21.999], [4.106, 6.123, 21.997], [5.962, 0.012, 19.265], [10.357, 1.362, 15.848], [5.676, 7.547, 13.604], [6.856, 8.062, 17.503], [5.002, 6.384, 14.703], [9.033, 1.812, 16.491], [6.708, 10.171, 15.887], [1.809, 4.227, 15.59], [9.679, 5.83, 15.79], [0.749, 2.284, 12.083], [4.028, 0.957, 14.218], [0.284, 7.056, 17.659], [6.417, 5.681, 15.498], [9.199, 1.724, 18.039], [4.091, 4.176, 16.619], [0.865, 8.631, 15.364], [3.314, 3.986, 15.326], [4.122, 8.457, 16.926], [8.169, 6.89, 17.53], [3.252, 3.216, 11.569], [7.849, 0.945, 16.037], [3.532, 2.534, 14.856], [2.385, 8.588, 14.422]]}, "run_times": ["melt and quench of 2 cells with the learned potential PET-MAD, 64 runs (166 atoms): 2,057 to 5,194 s each on 4 vCPUs (AMD EPYC, Intel Xeon).", "r²SCAN relaxation, 127 runs (166 atoms): 99 to 726 s each on 16 vCPUs (AMD EPYC, Intel Xeon).", "HSE06 single point, 4 runs (166 atoms): 439 to 823 s each on 16 vCPUs (AMD EPYC, Intel Xeon)."]}